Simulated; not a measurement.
{"formula": "SrNbO2N", "space_group": "Ima2", "property": "refractive index and optical absorption", "method": {"name": "r²SCAN by independent particles, moved to HSE06's gap, without excitons, local fields, phonons or spin–orbit coupling", "program": "dft", "known_error": "In our tests on 54 crystals with direct gaps over 1.2 eV, it missed the refractive index measured below the gap by 3% on average, while Abbe numbers were about a quarter too high, and absorption near the edge was often only half the measured."}, "notes": ["The onsets share the error of HSE06's gap. In our tests on 150 semiconductors to which it gave 1 to 4 eV, HSE06 missed the measured gap by 0.3 eV on average, and was up to about 1 eV too narrow in ionic ones.", "Coordinates of k are in the reciprocal axes of the conventional cell."], "caution": "Some of these results are doubtful; see the notes after them.", "values": {"refractive_index_at_long_wavelengths": 2.71, "electronic_permittivity": 7.46, "refractive_index_at_589_nm": 2.74, "refractive_index_at_589_nm_by_polarisation": {"along a": 2.79, "along b": 3.0, "along c": 2.45}, "birefringence_at_long_wavelengths": 0.822, "birefringence_at_589_nm": 0.555, "abbe_number": null, "onset_of_direct_absorption_at_1_per_μm_eV": 1.38, "onset_above_band_gap_eV": 0.01, "onset_of_direct_absorption_at_10_per_μm_eV": 2.65, "direct_absorption_at_589_nm_per_μm": 7.3, "efficiency_of_an_ideal_solar_cell_0.5_μm_thick_by_direct_absorption_percent": 33.2}, "structure": {"cell": {"a": 5.705, "b": 5.731, "c": 8.059}, "sites": [["Sr", "4b", 0.25, 0.2464, 0], ["Nb", "4b", 0.25, 0.7353, 0.2469], ["O", "4a", 0, 0, 0.1993], ["O", "4b", 0.25, 0.6947, 0.9823], ["N", "4a", 0, 0, 0.7576]], "relaxed_in": "r²SCAN", "starting_structure": "a calculated one from the Open Quantum Materials Database"}, "ground_state": {"method": "r²SCAN", "program": "dft", "energy_above_hull_meV_per_atom": 10, "magnetic_order": "none"}, "notes_on_the_results": {"notes": ["Every transition is moved up by 0.49 eV, which makes the least direct gap 1.38 eV, as in HSE06. That is also its band gap, to within 0.02 eV.", "The transition across r²SCAN's least direct gap, at a point near k = (0, 0, 0.2), is allowed: its Kane energy 2|p|²/m is 1.36 eV, as a mean over polarisations (4.1 along a, 0.00 along b and 0.00 along c).", "Some polarisation reaches 1 per μm at 1.38 eV, and at 2.65 eV all of them do, a spread of 1.27 eV. By axis, it is first reached at 1.38 eV along a, 1.88 eV along b and 2.65 eV along c.", "Up to 8 eV, the mean ε₂, smoothed, has peaks of 3.2 at 1.6 eV, 6.9 at 4.4 eV and 5.6 at 5.9 eV.", "Light of 589 nm lies above the direct gap, so the index there is the real part of a complex one, which we haven't tested and which can change fast with the wavelength. The mean index rises by 0.2034 from 656 to 486 nm, for an Abbe number of 8.6, which doesn't count, since the crystal absorbs at or near those wavelengths.", "The mean indices, the absorption, its onsets and the efficiency are from n and k averaged over the three principal polarisations, whose permittivities are the eigenvalues of the complex tensor. The electronic permittivity is the mean of those eigenvalues in the static limit, and so needn't be the mean index squared. At 589 nm the three polarisations have indices of 2.45, 2.79 and 3.00, and coefficients 4πk/λ of 0.75, 19 and 2.2 per μm. Where the polarisations differ much, a real film or powder can be far from their mean, depending on its grains' size and orientation.", "Sunlight (AM1.5G) offers 33.9 mA/cm² above the band gap of 1.37 eV, of which a film 500 nm thick on a mirror, with no reflection at its front, absorbs 33.5. With only the radiative loss of a perfect absorber with that gap, a film's efficiency would be 33.2%.", "The remaining notes are on the crystal's structure and ground state.", "The crystal's relaxation began in space group C2 with 10 atoms in the primitive cell, and ended within 0.03 Å of the higher symmetry of space group Ima2.", "The crystal lies 10 meV per atom above another structure of this formula, one from OQMD in space group Ima2 too but with its atoms arranged differently.", "At its size, the gap in r²SCAN is typically 20 to 40% too narrow, by our tests, and can be under half the real one."]}, "run_times": {"this_property": ["HSE06 single point with band energies (10 atoms, 5×5×5 k-mesh, bands at 6 k-points): 37 s on 16 vCPUs (AMD EPYC).", "r²SCAN single point with independent-particle optics, 2 runs (10 atoms, 6×6×6 k-mesh): 34 s (1 k-point for the optics, 34 empty bands) and 10 min (50 empty bands) on 4 vCPUs (AMD EPYC).", "Together these used 53 vCPU-minutes."]}}